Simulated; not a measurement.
{"material": "amorphous SiO₂/largely crystalline HfO₂ with an oxide layer of 75% Pr and 25% Zr", "family": "dipole layers between amorphous silica and largely crystalline hafnia", "design": {"dopant": "Zr", "codopant": "Pr", "share": 75}, "added_cations_1e14_per_cm2": {"Pr": 5.44, "Zr": 1.81}, "method": "Learned potentials made this structure. NEP89 quenched the two films, and PET-MAD relaxed them, and then, with every mass set to 25 u, melted the middle of the stack at 5000 K, held it at 3200 K for 4.5 ps, cooled it to 1400 K in 9 ps and then to 100 K, and relaxed it. r²SCAN in our DFT code at 500 eV (PAW, Γ point, dipole correction) then relaxed it for up to 12 steps, towards 0.12 eV/Å. Atoms tagged 0 stayed where the potentials put them, and those tagged 2 moved as one body. The undoped stacks' and crystalline oxides' values were calculated beforehand in our DFT code, with the same PAW files. A threshold shift is the vacuum step of a blank, which is the same stack with a layer of HfO₂, less this stack's. The learned potential is poor for open 4f shells, so it melted La in place of Pr, and only the DFT relaxation tells the two apart. There Pr is trivalent, with its 4f electrons held in the core, so their levels are left out of the gap.", "check_against_measurements": "This method missed its check: for six elements, differences between mean shifts were 0.32 V off, where 0.25 was allowed and predicting no change gives 0.44. That supports a large change's direction, and not its size. The other quantities are unchecked. No measured shift was compared for Pr. No measured shift was compared for Zr.", "limits": "There is no silicon channel, gate metal or fixed charge, and the layer was put at the interface by hand. The potentials have no explicit long-range electrostatics. PET-MAD's energies favour large dipoles more than r²SCAN's do, so it probably exaggerates differences between layers. The slab's free faces can set its gap. The melt's height is fixed by an assumed volume for each oxide, which the added thickness mostly repeats.", "note": "This is one small glass. Its step scatters from glass to glass by 0.6 to 1.2 V, depending on the layer, so only the mean of many is a prediction. A state's shares are as our DFT code divides it among the atoms, and another division would give other shares.", "caution": "Some of these results are doubtful; see the notes after them.", "zero_of_the_shifts": "The blank only adds HfO₂ to HfO₂, which should shift nothing, yet its vacuum step lies 0.26 ± 0.05 V from that of the stack with no layer, for an unknown cause. So the zero of these shifts is unsure by about that much, and those from the blank were mostly more negative than the measured ones.", "threshold_shift_of_all_cells_V": {"mean": -0.411, "standard_error": 0.062, "cells": 128, "mean_from_the_stack_with_no_layer": -0.146}, "r2SCAN": {"vacuum_step_hafnia_less_silica_eV": -0.563, "slab_gap_eV": 3.881, "highest_filled_state_shares": {"O": 0.95, "Si": 0.0, "Hf": 0.02, "Pr": 0.03, "Zr": 0.01}, "lowest_empty_state_shares": {"O": 0.42, "Si": 0.0, "Hf": 0.57, "Pr": 0.01, "Zr": 0.0}, "threshold_shift_V": -0.931, "largest_force_left_eV_per_angstrom": 0.059, "dopants": {"Pr": {"effective_coordination_number": 5.08, "oxygen_bond_angstrom": 2.399, "share_of_its_oxygens_on_Si": 0.46, "share_of_its_oxygens_on_Hf": 0.54}, "Zr": {"effective_coordination_number": 4.33, "oxygen_bond_angstrom": 2.02, "share_of_its_oxygens_on_Si": 0.2, "share_of_its_oxygens_on_Hf": 0.6}}, "Si_O_Si_bridges": 41, "oxygens_on_one_Si": 14, "O_O_bonds": 0}, "HSE06_on_that_structure": {"vacuum_step_hafnia_less_silica_eV": -0.666, "slab_gap_eV": 4.85}, "structure_from_the_learned_potentials": {"cell_angstrom": [10.5, 10.5, 29.0], "elements": "O Si Si O O Si Si O O Si O O Si O O O O O Si O O O O O O O O O Si O O Si O O O Si Si O O O Si O O O Si O O Si O O Si Si Si O Si O O O O Si O O Si Si Si O Si Si O O O O Hf Hf O Hf Hf O O O Hf Hf O O O O O O O O O O Hf O O O Hf Hf Hf O O O O O O Hf O Hf O O O O O O O O O Hf Hf Hf O O O Hf O O O Hf O O Hf Hf Hf O O Hf O O Hf O O Hf O Hf O O O Pr Zr Pr Pr O O Zr Pr Pr O O O O O O Pr O O", "tags": "100010111110100100110000101010101110111100001000010111000110101000100110121112112212122212122221121221112221121211222221211111121211212222111122111111111111111111111", "positions_angstrom": [[9.96, 10.144, 10.038], [2.773, 7.508, 5.891], [5.548, 6.995, 6.695], [3.584, 1.217, 7.636], [2.588, 1.354, 10.268], [3.217, 6.475, 8.402], [0.086, 4.605, 10.244], [1.15, 9.036, 14.739], [3.824, 9.851, 9.4], [2.621, 9.063, 15.462], [7.664, 2.656, 8.914], [2.497, 7.604, 7.491], [0.353, 8.049, 13.649], [8.548, 8.969, 5.733], [0.393, 4.509, 6.47], [3.223, 8.791, 11.717], [6.854, 7.806, 7.207], [10.115, 5.268, 8.833], [3.79, 1.001, 9.228], [3.226, 1.86, 14.08], [9.142, 8.653, 8.304], [6.147, 5.694, 5.934], [2.276, 0.732, 5.504], [8.913, 0.657, 7.271], [1.089, 3.351, 9.932], [10.33, 0.14, 5.126], [8.819, 4.245, 15.116], [8.212, 4.478, 7.177], [9.393, 9.455, 11.431], [4.796, 1.503, 5.354], [9.189, 4.095, 10.924], [2.027, 4.667, 6.424], [3.176, 7.083, 9.899], [8.462, 8.124, 11.45], [5.051, 2.018, 9.599], [0.05, 9.358, 8.724], [6.104, 3.193, 9.143], [0.155, 9.163, 12.449], [5.858, 0.158, 11.83], [0.95, 2.39, 12.388], [6.69, 4.342, 6.634], [7.545, 0.778, 5.01], [4.416, 7.71, 5.739], [2.776, 3.269, 6.014], [7.24, 0.802, 11.302], [5.593, 3.934, 7.777], [2.401, 5.958, 5.456], [9.656, 5.201, 7.286], [9.346, 6.672, 6.675], [7.329, 2.389, 11.682], [8.824, 0.057, 5.738], [1.928, 2.594, 11.116], [2.842, 8.759, 10.141], [1.321, 8.713, 9.597], [1.202, 10.078, 5.831], [2.55, 5.073, 7.912], [4.798, 6.534, 8.056], [0.897, 5.476, 11.324], [3.267, 3.398, 11.738], [6.364, 1.635, 5.767], [6.41, 4.321, 10.287], [6.475, 1.238, 7.349], [7.63, 3.955, 11.336], [3.366, 1.736, 6.121], [7.773, 1.135, 8.333], [0.888, 9.844, 7.422], [3.668, 3.244, 13.391], [8.456, 7.984, 6.999], [6.737, 3.186, 5.522], [2.875, 4.584, 13.922], [7.418, 0.339, 9.703], [1.851, 8.677, 5.238], [4.402, 1.582, 19.871], [4.506, 2.129, 23.564], [7.964, 10.397, 18.544], [9.887, 9.303, 18.515], [0.848, 6.375, 19.639], [2.755, 0.981, 23.988], [1.416, 6.848, 13.522], [9.32, 9.066, 16.695], [2.753, 10.047, 22.461], [6.258, 10.045, 22.459], [6.382, 8.624, 16.892], [4.506, 3.382, 21.982], [6.561, 7.643, 19.74], [6.258, 8.672, 23.929], [9.756, 8.671, 23.94], [8.017, 8.634, 21.978], [0.702, 3.116, 15.479], [2.754, 6.233, 23.99], [7.892, 4.98, 18.302], [4.506, 0.658, 22.173], [9.753, 4.791, 22.465], [8.005, 5.91, 22.169], [6.257, 0.98, 23.987], [4.235, 8.297, 18.935], [8.048, 6.173, 19.889], [4.505, 7.38, 23.561], [6.004, 4.089, 18.427], [0.998, 8.634, 21.978], [8.008, 3.384, 21.98], [0.733, 5.348, 18.04], [9.784, 5.213, 20.415], [9.394, 7.526, 19.334], [1.005, 0.661, 22.172], [2.752, 4.793, 22.467], [4.504, 5.907, 22.174], [0.967, 1.361, 20.065], [6.189, 0.061, 20.418], [6.257, 3.422, 23.935], [9.126, 0.709, 14.912], [8.008, 0.661, 22.169], [6.592, 6.233, 14.713], [2.588, 2.42, 20.012], [1.005, 3.382, 21.985], [2.752, 8.673, 23.929], [6.256, 6.232, 23.988], [8.008, 2.128, 23.563], [6.256, 4.794, 22.464], [5.046, 9.143, 12.808], [4.507, 8.632, 21.978], [8.522, 0.17, 12.062], [2.748, 5.923, 20.302], [6.107, 9.336, 18.74], [1.241, 8.262, 18.884], [9.784, 10.402, 20.41], [0.945, 0.304, 18.343], [8.007, 7.38, 23.56], [6.523, 2.463, 19.607], [9.751, 3.42, 23.939], [7.532, 7.184, 13.025], [2.689, 9.557, 18.33], [1.002, 7.381, 23.562], [4.415, 2.849, 18.291], [9.752, 6.228, 23.99], [9.756, 10.042, 22.463], [9.756, 0.977, 23.99], [1.003, 5.908, 22.174], [4.612, 6.643, 20.019], [2.761, 10.408, 20.273], [6.156, 5.153, 20.362], [8.061, 1.246, 20.035], [2.756, 3.422, 23.94], [1.005, 2.127, 23.567], [6.412, 0.769, 15.903], [2.849, 8.035, 16.673], [7.53, 5.008, 12.584], [3.127, 6.141, 12.186], [7.822, 9.938, 15.572], [5.002, 7.001, 16.297], [0.281, 4.59, 13.794], [4.831, 5.742, 18.236], [6.061, 3.876, 16.406], [6.915, 4.295, 14.641], [0.76, 1.094, 14.435], [9.899, 3.758, 17.342], [9.415, 7.354, 13.957], [6.856, 8.911, 13.923], [5.254, 3.454, 13.676], [9.719, 2.304, 19.415], [5.551, 7.339, 12.283], [3.889, 8.839, 14.457], [4.515, 1.743, 16.182], [4.524, 0.25, 18.301], [2.65, 10.488, 16.248]]}, "structure_after_r2SCAN": {"cell_angstrom": [10.5, 10.5, 29.0], "elements": "O Si Si O O Si Si O O Si O O Si O O O O O Si O O O O O O O O O Si O O Si O O O Si Si O O O Si O O O Si O O Si O O Si Si Si O Si O O O O Si O O Si Si Si O Si Si O O O O Hf Hf O Hf Hf O O O Hf Hf O O O O O O O O O O Hf O O O Hf Hf Hf O O O O O O Hf O Hf O O O O O O O O O Hf Hf Hf O O O Hf O O O Hf O O Hf Hf Hf O O Hf O O Hf O O Hf O Hf O O O Pr Zr Pr Pr O O Zr Pr Pr O O O O O O Pr O O", "tags": "100010111110100100110000101010101110111100001000010111000110101000100110121112112212122212122221121221112221121211222221211111121211212222111122111111111111111111111", "positions_angstrom": [[9.936, 10.151, 10.018], [2.773, 7.508, 5.891], [5.548, 6.995, 6.695], [3.584, 1.217, 7.636], [2.562, 1.345, 10.261], [3.217, 6.475, 8.402], [0.038, 4.568, 10.232], [0.965, 9.031, 14.652], [3.799, 9.841, 9.373], [2.462, 9.018, 15.321], [7.663, 2.657, 8.899], [2.497, 7.604, 7.491], [0.183, 8.006, 13.602], [8.548, 8.969, 5.733], [0.393, 4.509, 6.47], [3.109, 8.815, 11.692], [6.854, 7.806, 7.207], [10.115, 5.268, 8.833], [3.775, 0.997, 9.23], [3.189, 1.906, 13.976], [9.142, 8.653, 8.304], [6.147, 5.694, 5.934], [2.276, 0.732, 5.504], [8.913, 0.657, 7.271], [1.011, 3.304, 9.89], [10.33, 0.14, 5.126], [8.672, 4.209, 15.023], [8.212, 4.478, 7.177], [9.296, 9.409, 11.364], [4.796, 1.503, 5.354], [9.145, 4.057, 10.899], [2.027, 4.667, 6.424], [3.158, 7.082, 9.892], [8.328, 8.104, 11.345], [5.04, 2.007, 9.589], [0.05, 9.358, 8.724], [6.095, 3.174, 9.132], [0.062, 9.046, 12.34], [5.774, 0.166, 11.768], [0.89, 2.393, 12.363], [6.69, 4.342, 6.634], [7.545, 0.778, 5.01], [4.416, 7.71, 5.739], [2.776, 3.269, 6.014], [7.185, 0.783, 11.292], [5.593, 3.934, 7.777], [2.401, 5.958, 5.456], [9.656, 5.201, 7.286], [9.346, 6.672, 6.675], [7.308, 2.367, 11.678], [8.824, 0.057, 5.738], [1.867, 2.59, 11.083], [2.809, 8.76, 10.114], [1.292, 8.679, 9.573], [1.202, 10.078, 5.831], [2.55, 5.073, 7.912], [4.798, 6.534, 8.056], [0.843, 5.433, 11.318], [3.172, 3.457, 11.652], [6.364, 1.635, 5.767], [6.387, 4.303, 10.268], [6.475, 1.238, 7.349], [7.59, 3.932, 11.323], [3.366, 1.736, 6.121], [7.773, 1.135, 8.333], [0.888, 9.844, 7.422], [3.62, 3.294, 13.285], [8.456, 7.984, 6.999], [6.737, 3.186, 5.522], [2.831, 4.616, 13.867], [7.395, 0.337, 9.689], [1.851, 8.677, 5.238], [4.14, 1.529, 19.724], [4.216, 2.033, 23.383], [7.692, 10.319, 18.372], [9.636, 9.21, 18.381], [0.572, 6.31, 19.5], [2.465, 0.885, 23.807], [1.244, 6.795, 13.553], [9.057, 8.901, 16.593], [2.463, 9.951, 22.28], [5.969, 9.949, 22.278], [6.081, 8.608, 16.729], [4.216, 3.286, 21.801], [6.288, 7.57, 19.573], [5.968, 8.576, 23.748], [9.466, 8.575, 23.759], [7.727, 8.538, 21.796], [0.584, 3.066, 15.447], [2.464, 6.137, 23.808], [7.616, 4.941, 18.129], [4.216, 0.562, 21.992], [9.464, 4.695, 22.284], [7.716, 5.814, 21.988], [5.967, 0.884, 23.806], [3.954, 8.26, 18.849], [7.776, 6.106, 19.74], [4.216, 7.284, 23.38], [5.725, 4.055, 18.28], [0.708, 8.538, 21.796], [7.718, 3.288, 21.799], [0.505, 5.338, 17.882], [9.498, 5.111, 20.232], [9.143, 7.46, 19.245], [0.715, 0.565, 21.991], [2.463, 4.697, 22.286], [4.215, 5.811, 21.993], [0.695, 1.28, 19.894], [5.908, 0.009, 20.247], [5.968, 3.326, 23.754], [9.053, 0.596, 14.86], [7.718, 0.565, 21.988], [6.393, 6.222, 14.59], [2.315, 2.335, 19.863], [0.715, 3.286, 21.804], [2.462, 8.577, 23.748], [5.966, 6.136, 23.807], [7.718, 2.031, 23.382], [5.966, 4.698, 22.283], [4.961, 9.144, 12.751], [4.217, 8.536, 21.796], [8.456, 0.121, 12.04], [2.472, 5.836, 20.157], [5.824, 9.263, 18.585], [0.988, 8.18, 18.723], [9.506, 10.348, 20.238], [0.69, 0.215, 18.16], [7.718, 7.284, 23.379], [6.262, 2.403, 19.422], [9.462, 3.324, 23.758], [7.391, 7.162, 12.924], [2.424, 9.491, 18.19], [0.712, 7.285, 23.381], [4.136, 2.822, 18.165], [9.463, 6.132, 23.809], [9.466, 9.946, 22.282], [9.466, 0.881, 23.809], [0.714, 5.812, 21.993], [4.324, 6.588, 19.878], [2.462, 10.327, 20.118], [5.875, 5.079, 20.194], [7.782, 1.171, 19.854], [2.466, 3.326, 23.759], [0.715, 2.031, 23.386], [6.289, 0.81, 15.749], [2.651, 8.01, 16.548], [7.498, 5.015, 12.536], [2.976, 6.212, 12.169], [7.656, 9.923, 15.485], [4.762, 6.916, 16.156], [0.2, 4.562, 13.756], [4.545, 5.701, 18.092], [5.767, 3.86, 16.251], [6.758, 4.291, 14.562], [0.704, 1.08, 14.392], [9.644, 3.729, 17.227], [9.238, 7.333, 13.884], [6.727, 8.901, 13.818], [5.212, 3.508, 13.438], [9.444, 2.216, 19.192], [5.421, 7.355, 12.159], [3.721, 8.704, 14.331], [4.326, 1.695, 16.107], [4.253, 0.207, 18.138], [2.494, 10.483, 16.027]]}, "notes_on_the_results": {"known_limit": "Where our DFT code holds a lanthanide's 4f shell in the core, it uses pslibrary's PAW files with an added f projector. That projector was set by agreement with VASP, so a repeat in VASP isn't wholly independent. "}, "run_times": ["melt and quench of 2 cells with the learned potential PET-MAD, 64 runs (165 atoms): 2,134 to 5,197 s each on 4 vCPUs (AMD EPYC, Intel Xeon).", "r²SCAN relaxation in our DFT code, 128 runs (165 atoms): 143 to 984 s each on 16 vCPUs (AMD EPYC, Intel Xeon).", "HSE06 single point in our DFT code, 4 runs (165 atoms): 661 to 1,002 s each on 16 vCPUs (AMD EPYC, Intel Xeon)."]}